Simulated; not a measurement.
{"what": "the N 1s, Al 2p and Ga 2p XPS lines at a defect", "defect": "interstitial H", "place": "0.1 Å into the Al₀.₂₅Ga₀.₇₅N from interface 2, the N face, (000-1), of GaN against Al₀.₂₅Ga₀.₇₅N", "stack": "Al₀.₂₅Ga₀.₇₅N on GaN(0001)", "series": ["XPS lines: interstitial H in a stack of Al₀.₂₅Ga₀.₇₅N on GaN(0001), by its depth at interface 2, the N face, (000-1), of GaN against Al₀.₂₅Ga₀.₇₅N"], "model": "The clean cell has 320 atoms and is 12.7 × 11.0 Å in the plane. It repeats 13 Å of GaN and 13 Å of Al₀.₂₅Ga₀.₇₅N, with no vacuum. The cell is a coherent (0001) superlattice of 13 Å of GaN and 13 Å of Al₀.₂₅Ga₀.₇₅N, with GaN's r²SCAN lattice constant in the plane (a = 3.184 Å). The Al₀.₂₅Ga₀.₇₅N is stretched by 0.7%. An alloy is ordered, so that each site's four neighbours have their sublattice's mean composition, and its band edges differ somewhat from a random one's. The stack has no carriers to screen its interfaces' polarisation charges, so each layer has a field, and there is no electron gas. It was built from the ideal lattices, and r²SCAN relaxed its atoms and its period.", "method": "XPS binding energies by ΔSCF in VASP 6.6.1, with plane waves to 420 eV and PAW potentials, in the screened hybrid HSE06, the meta-GGA r²SCAN and the GGA PBEsol, each self-consistent. A binding energy is the total energy with one core electron taken from one atom, less the ground state's, with the atoms held. The valence electrons relax about the hole. The hole is spherical and has no spin, and the other core electrons are frozen, so there are no multiplets, spin–orbit splittings, satellites or widths. The structures were relaxed beforehand in our DFT code's HSE06. The runs have the one k-point (¼, ¼, ¼). The electron leaves the cell, and the hole's periodic images are removed by this study's own solution of Komsa and Pasquarello's model, with the layers' calculated optical permittivities. That leaves a lone hole at its nearest interface, with the thick layer on each side going on for ever, and with any layer of under 8.5 Å between them as it is. No layer has free carriers. The defect has the lowest form that a search found near its site, from starts that were built by rule or proposed by learned potentials. It's named as it was built, and its bonds show what it became. Only a few of the added and near atoms have a hole. Most near ones were picked for a bond to an added atom or for the largest change of their potential in our DFT code, so they aren't typical. Each charge has the spin that a search for lower electronic states found in our DFT code, and keeps it with the hole. Of the charges that stayed at the defect, those given are up to three that HSE06 has lowest as the Fermi level crosses the gap of GaN, with the one at its top, and the neutral one of a bare O vacancy. None under −4 was tried, and those over +4 only for some impurities and added protons. The defect's own images are removed by that model too, with static permittivities, and its cell is lined up with the clean stack at the far atoms. The PAW files are Al_GW, Ga_d, H and N. VASP's warning from BRMIX comes once, as a charged cell's run starts from neutral atoms' densities, and is harmless there. Where mixing didn't settle, a run went on by direct minimisation, and any error from FEXCP is that first try's.", "known_errors": "Against measurements, this study's HSE06 values (r²SCAN's at metals) were off on average by 0.32 eV (28.4%) in 55 shifts of atoms at interfaces or defects (with the right sign in 50 of the 51 of 0.3 eV or more), 0.33 eV (12.1%) in 16 shifts between layers (with the right sign in 16 of the 16 of 0.3 eV or more) and 0.42 eV (42% of a typical shift of 1 eV) in 38 lines counted from another element's or from a metal's Fermi level. Our marks are 25% with nine right signs in ten for each of the first two groups, and 0.5 eV for the third. By those, the first misses. Without GeO₂'s values, whose miss led us to change Ge's PAW file, the first group was 0.29 eV (26.6%) off, and the first misses. 49 more measured values have no calculated one. A measured peak's assignment to a bonding is itself often inferred, and some were measured on another shell, as Ga's and Ge's 3d. Of the shifts in the first two groups, Ga's 6 were 0.39 eV (55%) off, too small. As a test of the frozen core, HSE06's shifts between gas molecules were set against all-electron ΔSCF in PySCF: N 1s was, on average over 5 shifts, 0.07 eV (2%) off; Al 2p was, on average over 2 shifts, 0.15 eV (12%) off; Ga 2p was, on average over 2 shifts, 0.08 eV (5%) too large. In r²SCAN, a cell of twice the area moved six shifts in three clean stacks by up to 0.04 eV (4% of a shift of 1 eV), and a 4 × 4 mesh of k-points by up to 0.01. A shift between two layers includes this model's interface dipole. Its error can only be judged from the band offsets, which have the functional's own error too. Over this study's defects the size checks average 0.02, 0.03 and 0.07 eV at charges 0, ±1 and ±2 (about 9, 3 and 6% of the initial-state changes), though far-reaching forms have none. At ±3 and ±4, where few have one, the correction for the defect's images averages 0.4 eV (25%). No higher charge has one, so those are the least sure. ", "conventions": "A shift is positive where the binding energy is higher, and counts from a layer's mean line in the clean stack: N 1s and Ga 2p from that of the GaN and Al 2p from that of the Al₀.₂₅Ga₀.₇₅N. A mean line is that of the layer's regular inner atoms, with their mean initial state and the mean screening of up to three of them. A shift's initial-state part is that of the core's Kohn–Sham level in the ground state, and its final-state part is the rest, which comes from how the hole is screened. Each binding energy is calculated as a difference from the same line in a gas, and put on an absolute scale by the measured N 1s at 405.56 eV in NH₃ (as given in Huang, J. Chem. Theory Comput., 20, 7990, 2024) and Al 2p at 79.33 eV in Al(C₅H₇O₂)₃ (as given in Schaaf, Lawrence Berkeley Laboratory preprint LBL-4176, 1975, on an old scale that is probably about 0.2 eV low). A shift uses no measured value. The valence edge of GaN is its bulk's, at the layer's middle in the clean stack, in each functional's own bands, and a crystal's includes spin–orbit coupling. Its distance from this cell's last filled level is our DFT code's, with r²SCAN's for PBEsol. A measurement from the Fermi level is higher by that level's height over the edge. An IAO charge is an atom's charge in our DFT code's intrinsic atomic orbitals, in HSE06, without the hole. Atoms keep their numbers in the clean stack. A depth counts from the plane that divides two layers, which an interface's own atoms can lie on either side of. Interface 1 is the Ga face, (0001), of GaN under Al₀.₂₅Ga₀.₇₅N. Interface 2 is the N face, (000-1), of GaN against Al₀.₂₅Ga₀.₇₅N. Added atoms follow the last. A change is an atom's binding energy with the defect, less its own in the clean stack. Places in Å count from the defect's centre, with z across the layers. A size check is what a cell of twice the area, relaxed again, would add to a line's initial-state part, going by the potential at that atom in our DFT code's HSE06. The values don't include it.", "mean_lines_of_the_clean_stack": [{"line": "Ga 2p", "layer": "GaN", "inner_atoms": 48, "of_which_a_hole_counts_in_the_mean": 1, "shift_eV": "the zero", "Ga 2p binding energy from the valence edge of GaN, less that of gaseous GaCl₃ from the vacuum, eV": {"HSE06": -11.14, "r²SCAN": -10.56, "PBEsol": -10.24}, "standard_deviation_of_their_initial_state_shifts_in_PBEsol_eV": 0.02, "slope_of_the_layer's_initial_state_shifts_along_z_in_PBEsol_eV_per_nm": 0.08, "part of the line that is screening by the other layers, in the continuum model, eV": 0.0}, {"line": "N 1s", "layer": "GaN", "inner_atoms": 48, "of_which_a_hole_counts_in_the_mean": 1, "shift_eV": "the zero", "N 1s binding energy from the valence edge of GaN, eV": {"HSE06": 395.25, "r²SCAN": 395.71, "PBEsol": 396.17}, "standard_deviation_of_their_initial_state_shifts_in_PBEsol_eV": 0.02, "slope_of_the_layer's_initial_state_shifts_along_z_in_PBEsol_eV_per_nm": 0.08, "part of the line that is screening by the other layers, in the continuum model, eV": 0.0}, {"line": "Al 2p", "layer": "Al₀.₂₅Ga₀.₇₅N", "inner_atoms": 12, "of_which_a_hole_counts_in_the_mean": 1, "shift_eV": "the zero", "Al 2p binding energy from the valence edge of GaN, eV": {"HSE06": 71.57, "r²SCAN": 72.12, "PBEsol": 72.41}, "standard_deviation_of_their_initial_state_shifts_in_PBEsol_eV": 0.02, "slope_of_the_layer's_initial_state_shifts_along_z_in_PBEsol_eV_per_nm": -0.09, "part of the line that is screening by the other layers, in the continuum model, eV": 0.0}, {"line": "Ga 2p", "layer": "Al₀.₂₅Ga₀.₇₅N", "inner_atoms": 36, "of_which_a_hole_counts_in_the_mean": 1, "shift_eV": {"HSE06": 0.1, "r²SCAN": 0.1, "PBEsol": 0.1}, "Ga 2p binding energy from the valence edge of GaN, less that of gaseous GaCl₃ from the vacuum, eV": {"HSE06": -11.04, "r²SCAN": -10.46, "PBEsol": -10.14}, "standard_deviation_of_their_initial_state_shifts_in_PBEsol_eV": 0.02, "slope_of_the_layer's_initial_state_shifts_along_z_in_PBEsol_eV_per_nm": -0.09, "part of the line that is screening by the other layers, in the continuum model, eV": 0.0}, {"line": "N 1s", "layer": "Al₀.₂₅Ga₀.₇₅N", "inner_atoms": 48, "of_which_a_hole_counts_in_the_mean": 1, "shift_eV": {"HSE06": -0.06, "r²SCAN": -0.05, "PBEsol": -0.06}, "N 1s binding energy from the valence edge of GaN, eV": {"HSE06": 395.19, "r²SCAN": 395.66, "PBEsol": 396.1}, "standard_deviation_of_their_initial_state_shifts_in_PBEsol_eV": 0.03, "slope_of_the_layer's_initial_state_shifts_along_z_in_PBEsol_eV_per_nm": -0.09, "part of the line that is screening by the other layers, in the continuum model, eV": 0.0}], "the_same_atoms_in_the_clean_stack": [{"atom": "N11", "place": "1.0 Å into the GaN from interface 2", "bonds_angstrom": {"Ga19": 1.943, "Ga23": 1.944, "Ga32": 1.945, "Ga315": 1.953}, "iao_charge": -0.86, "N 1s shift, eV": {"HSE06": -0.05, "r²SCAN": -0.04, "PBEsol": -0.04}, "parts_of_PBEsol's_shift_eV": {"initial_state": -0.05, "final_state": 0.01}}, {"atom": "Al307", "place": "1.0 Å into the Al₀.₂₅Ga₀.₇₅N from interface 2", "bonds_angstrom": {"N303": 1.899, "N295": 1.9, "N299": 1.9, "N3": 1.9}, "iao_charge": 1.08, "Al 2p shift, eV": {"HSE06": -0.02, "r²SCAN": -0.02, "PBEsol": -0.02}, "parts_of_PBEsol's_shift_eV": {"initial_state": -0.02, "final_state": 0.0}}, {"atom": "Ga315", "place": "1.0 Å into the Al₀.₂₅Ga₀.₇₅N from interface 2", "bonds_angstrom": {"N291": 1.95, "N11": 1.953, "N295": 1.955, "N304": 1.956}, "iao_charge": 0.85, "Ga 2p shift, eV": {"HSE06": 0.03, "r²SCAN": 0.04, "PBEsol": 0.03}, "parts_of_PBEsol's_shift_eV": {"initial_state": 0.0, "final_state": 0.03}}], "with_the_defect": [{"charge": "+1", "net_spin_moment_mu_B": 0, "Fermi levels at which our DFT code's HSE06 has it lowest of the charges that stayed at the defect, in eV over the valence edge of GaN where that layer comes nearest, in a gap of 3.21 eV": [0.0, 2.77], "place": "0.2 Å into the GaN from interface 2", "new_bonds_angstrom": {"N11–H321": 1.0, "N267–Ga315": 2.33, "Ga315–H321": 1.94}, "broken_bonds_angstrom": {"N11–Ga315": 2.95}, "atoms_with_a_hole": [{"atom": "N11", "which": "bonded to the added H", "place": "1.2 Å into the GaN from interface 2", "bonds_angstrom": {"H321": 1.004, "Ga19": 1.953, "Ga23": 1.954, "Ga32": 1.955}, "iao_charge": -0.79, "N 1s shift, eV": {"HSE06": 1.22, "r²SCAN": 1.21, "PBEsol": 1.05}, "parts_of_PBEsol's_shift_eV": {"initial_state": 0.66, "final_state": 0.39}, "change_eV": {"HSE06": 1.27, "r²SCAN": 1.26, "PBEsol": 1.09}, "parts_of_PBEsol's_change_eV": {"initial_state": 0.71, "final_state": 0.38}, "size_check_eV": 0.02}, {"atom": "Al307", "which": "3.4 Å from the defect's centre", "place": "1.0 Å into the Al₀.₂₅Ga₀.₇₅N from interface 2", "bonds_angstrom": {"N299": 1.895, "N303": 1.897, "N3": 1.899, "N295": 1.911}, "iao_charge": 1.09, "Al 2p shift, eV": {"HSE06": 0.37, "r²SCAN": 0.35, "PBEsol": 0.34}, "parts_of_PBEsol's_shift_eV": {"initial_state": 0.34, "final_state": 0.0}, "change_eV": {"HSE06": 0.39, "r²SCAN": 0.37, "PBEsol": 0.35}, "parts_of_PBEsol's_change_eV": {"initial_state": 0.35, "final_state": 0.0}, "size_check_eV": 0.03}, {"atom": "Ga315", "which": "bonded to the added H", "place": "1.7 Å into the Al₀.₂₅Ga₀.₇₅N from interface 2", "bonds_angstrom": {"N291": 1.887, "N295": 1.891, "N304": 1.891, "H321": 1.943, "N267": 2.329}, "iao_charge": 0.85, "Ga 2p shift, eV": {"HSE06": 1.18, "r²SCAN": 1.13, "PBEsol": 1.08}, "parts_of_PBEsol's_shift_eV": {"initial_state": 1.18, "final_state": -0.1}, "change_eV": {"HSE06": 1.15, "r²SCAN": 1.1, "PBEsol": 1.05}, "parts_of_PBEsol's_change_eV": {"initial_state": 1.18, "final_state": -0.13}, "size_check_eV": 0.03}], "near_atoms_angstrom": {"H321": [0.0, 0.0, 0.0], "N11": [0.0, 0.0, 1.0], "Ga315": [0.0, 0.0, -1.94], "Ga23": [1.65, -0.95, 1.45], "Ga32": [-1.65, -0.95, 1.45], "Ga19": [0.0, 1.9, 1.46], "N295": [1.65, -0.92, -1.86], "N304": [-1.65, -0.92, -1.86], "N291": [0.0, 1.88, -1.93], "N3": [3.18, -0.01, 0.71], "N4": [-3.18, -0.01, 0.71], "N7": [1.58, 2.75, 0.75], "N15": [-1.58, 2.75, 0.75], "N14": [1.59, -2.76, 0.75], "N5": [-1.59, -2.76, 0.75], "Ga311": [1.6, 2.75, -1.2], "Ga319": [-1.6, 2.75, -1.2], "Al307": [3.19, 0.0, -1.19]}, "PBEsol's initial-state changes of the near atoms' lines, with no hole, eV": {"N11 1s": 0.71, "Ga315 2p": 1.18, "Ga23 2p": 0.37, "Ga32 2p": 0.36, "Ga19 2p": 0.36, "N295 1s": 0.6, "N304 1s": 0.6, "N291 1s": 0.58, "N3 1s": 0.31, "N4 1s": 0.31, "N7 1s": 0.32, "N15 1s": 0.31, "N14 1s": 0.31, "N5 1s": 0.31, "Ga311 2p": 0.33, "Ga319 2p": 0.33}}, {"charge": "−1", "net_spin_moment_mu_B": 0, "Fermi levels at which our DFT code's HSE06 has it lowest of the charges that stayed at the defect, in eV over the valence edge of GaN where that layer comes nearest, in a gap of 3.21 eV": [2.78, 3.21], "place": "0.3 Å into the Al₀.₂₅Ga₀.₇₅N from interface 2", "new_bonds_angstrom": {"Al307–H321": 1.76, "Ga316–H321": 1.85, "Ga320–H321": 1.85}, "atoms_with_a_hole": [{"atom": "N11", "which": "5.0 Å from the defect's centre", "place": "1.0 Å into the GaN from interface 2", "bonds_angstrom": {"Ga32": 1.935, "Ga19": 1.939, "Ga23": 1.942, "Ga315": 1.959}, "iao_charge": -0.86, "N 1s shift, eV": {"HSE06": -0.34, "r²SCAN": -0.32, "PBEsol": -0.3}, "parts_of_PBEsol's_shift_eV": {"initial_state": -0.32, "final_state": 0.02}, "change_eV": {"HSE06": -0.29, "r²SCAN": -0.28, "PBEsol": -0.26}, "parts_of_PBEsol's_change_eV": {"initial_state": -0.27, "final_state": 0.01}, "size_check_eV": -0.01}, {"atom": "Al307", "which": "bonded to the added H", "place": "0.9 Å into the Al₀.₂₅Ga₀.₇₅N from interface 2", "bonds_angstrom": {"H321": 1.764, "N299": 1.927, "N303": 1.928, "N3": 1.931, "N295": 2.004}, "iao_charge": 1.03, "Al 2p shift, eV": {"HSE06": -0.65, "r²SCAN": -0.63, "PBEsol": -0.63}, "parts_of_PBEsol's_shift_eV": {"initial_state": -0.54, "final_state": -0.09}, "change_eV": {"HSE06": -0.63, "r²SCAN": -0.61, "PBEsol": -0.62}, "parts_of_PBEsol's_change_eV": {"initial_state": -0.53, "final_state": -0.09}, "size_check_eV": -0.01}, {"atom": "Ga315", "which": "4.9 Å from the defect's centre", "place": "1.0 Å into the Al₀.₂₅Ga₀.₇₅N from interface 2", "bonds_angstrom": {"N291": 1.953, "N295": 1.953, "N11": 1.959, "N304": 1.97}, "iao_charge": 0.85, "Ga 2p shift, eV": {"HSE06": -0.29, "r²SCAN": -0.27, "PBEsol": -0.25}, "parts_of_PBEsol's_shift_eV": {"initial_state": -0.28, "final_state": 0.03}, "change_eV": {"HSE06": -0.31, "r²SCAN": -0.3, "PBEsol": -0.29}, "parts_of_PBEsol's_change_eV": {"initial_state": -0.28, "final_state": -0.01}, "size_check_eV": -0.01}], "near_atoms_angstrom": {"H321": [0.0, 0.0, 0.0], "Al307": [-1.43, -0.83, -0.62], "Ga320": [0.02, 1.73, -0.64], "Ga316": [1.51, -0.85, -0.64], "N3": [-1.61, -0.93, 1.3], "N12": [1.65, -0.93, 1.33], "N16": [0.02, 1.9, 1.33], "N299": [-1.65, 0.94, -1.35], "N303": [0.0, -1.9, -1.35], "N292": [1.68, 0.97, -1.4], "Ga31": [0.02, -1.81, 1.9], "Ga27": [-1.56, 0.92, 1.9], "Ga20": [1.6, 0.93, 1.91], "Ga287": [0.02, -1.84, -3.26], "Ga283": [-1.58, 0.93, -3.26], "Ga311": [-3.19, 1.86, -0.69], "Al276": [1.63, 0.94, -3.26], "Ga315": [-4.72, -0.9, -0.67], "N11": [-4.76, -0.9, 1.28]}, "PBEsol's initial-state changes of the near atoms' lines, with no hole, eV": {"Al307 2p": -0.53, "Ga320 2p": -0.69, "Ga316 2p": -0.68, "N3 1s": -0.46, "N12 1s": -0.48, "N16 1s": -0.47, "N299 1s": -0.71, "N303 1s": -0.71, "N292 1s": -0.71, "Ga31 2p": -0.33, "Ga27 2p": -0.33, "Ga20 2p": -0.33, "Ga287 2p": -0.45, "Ga283 2p": -0.45, "Ga311 2p": -0.46, "Al276 2p": -0.43}}], "agreement_of_the_functionals_on_the_changes": {"margin": 0.1, "all methods": {"on_each_atom's_sign": {"agree": 6, "disagree": 0}, "on_each_pair's_order": {"agree": 13, "disagree": 0, "too_close_to_tell": 2}}, "r²SCAN against HSE06": {"on_each_atom's_sign": {"agree": 6, "disagree": 0}, "on_each_pair's_order": {"agree": 14, "disagree": 0, "too_close_to_tell": 1}, "mean_difference": -0.00667, "mean_absolute_difference_as_percent_of_the_mean_size": 3.0, "mean_absolute_difference_in_changes_between_atoms_as_percent_of_their_mean_size": 3.2}, "PBEsol against HSE06": {"on_each_atom's_sign": {"agree": 6, "disagree": 0}, "on_each_pair's_order": {"agree": 13, "disagree": 0, "too_close_to_tell": 2}, "mean_difference": -0.0433, "mean_absolute_difference_as_percent_of_the_mean_size": 9.4, "mean_absolute_difference_in_changes_between_atoms_as_percent_of_their_mean_size": 10.0}}, "median minutes for one hole on 32 CPUs, with each functional starting from the last one's orbitals": {"PBEsol": 11.7, "r²SCAN": 8.4, "HSE06": 114.1}, "run_times": ["single points of the ground state in VASP, in PBEsol, then r²SCAN, then HSE06, 3 runs (320 to 321 atoms): 9,010 to 11,356 s each on 32 vCPUs (AMD EPYC).", "single points with a core hole in VASP, in PBEsol, then r²SCAN, then HSE06, 14 runs (320 to 321 atoms): 5,582 to 10,863 s each on 32 vCPUs (AMD EPYC, Intel Xeon)."]}